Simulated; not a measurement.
{"formula": "C13H7ClN2O2", "space_group": "P-1", "property": "Bader charges", "method": {"name": "r²SCAN+rVV10, with Bader's analysis of the density", "program": "our DFT code", "known_error": "In our tests on over 100 crystals, our DFT code's and VASP's mean charges of an element differed by 0.01 e in the median, and by about 0.3 e at most, in perchlorates, where our DFT code's match a calculation with all the electrons."}, "notes": ["Sites are numbered by element in the order of the structure's list, and are given only where an element's atoms differ by 0.05 e or more.", "A Bader charge is not an oxidation state: in a salt it's usually smaller, and in an alloy it also counts how the atoms share the space.", "Our own script averages the atoms' charges, and gives any maximum of the density on a bond between two like atoms of a non-metal or metalloid to those atoms.", "The remaining notes are on the crystal's structure and ground state.", "In a crystal of molecules, the gap in r²SCAN+rVV10 was typically 35 to 45% narrower than by G₀W₀ in our tests."], "structure": {"cell": {"a": 7.135, "b": 7.916, "c": 10.106, "alpha": 101.6, "beta": 98.23, "gamma": 107.25}, "sites": [["C", "2i", 0.1224, 0.2971, 0.475], ["C", "2i", 0.2331, 0.8665, 0.9127], ["C", "2i", 0.2381, 0.0238, 0.0067], ["C", "2i", 0.2353, 0.7101, 0.9556], ["C", "2i", 0.2425, 0.375, 0.6073], ["C", "2i", 0.2447, 0.0304, 0.1466], ["C", "2i", 0.2449, 0.7186, 0.0942], ["C", "2i", 0.2468, 0.5645, 0.4141], ["C", "2i", 0.2501, 0.8757, 0.1882], ["C", "2i", 0.2489, 0.5769, 0.1684], ["C", "2i", 0.2566, 0.84, 0.3263], ["C", "2i", 0.3671, 0.5566, 0.6437], ["C", "2i", 0.3706, 0.6545, 0.5445], ["H", "2i", 0.0231, 0.1559, 0.4457], ["H", "2i", 0.2231, 0.8637, 0.8042], ["H", "2i", 0.2338, 0.1438, 0.9722], ["H", "2i", 0.2268, 0.5852, 0.8835], ["H", "2i", 0.2404, 0.1511, 0.2173], ["H", "2i", 0.464, 0.6174, 0.7456], ["H", "2i", 0.47, 0.7944, 0.5655], ["O", "2i", 0.2664, 0.9422, 0.4357], ["O", "2i", 0.2578, 0.4265, 0.125], ["N", "2i", 0.1236, 0.392, 0.3801], ["N", "2i", 0.2481, 0.6558, 0.3076], ["Cl", "2i", 0.2384, 0.2446, 0.7264]], "relaxed_in": "r²SCAN+rVV10", "starting_structure": "a measured one from the Crystallography Open Database"}, "values": {"mean_charges_e": {"C": 0.34, "H": 0.1, "O": -1.2, "N": -1.28, "Cl": -0.24}, "charges_of_unlike_sites_e": {"C1": 0.63, "C2": -0.01, "C3": -0.02, "C4": 0.01, "C5": 0.04, "C6": -0.01, "C7": -0.04, "C8": 0.99, "C9": -0.05, "C10": 1.46, "C11": 1.46, "C12": 0.01, "C13": 0.01, "H1": 0.11, "H2": 0.08, "H3": 0.09, "H4": 0.08, "H5": 0.11, "H6": 0.11, "H7": 0.13}, "mean_basin_volumes_Å3": {"C": 9.5, "H": 6.0, "O": 17.7, "N": 13.4, "Cl": 30.2}}, "ground_state": {"method": "r²SCAN+rVV10", "program": "our DFT code", "energy_above_hull_meV_per_atom": 290, "magnetic_order": "none"}, "notes_on_the_results": {"notes": ["The remaining notes are on the crystal's structure and ground state.", "Its volume ends 7% smaller than in the measured structure from which it began. The calculation leaves out thermal and zero-point expansion."]}, "run_times": {"this_property": ["Our DFT code, r²SCAN+rVV10 single point with Bader charges (50 atoms, 96 k-points): 38 s on 16 vCPUs (AMD EPYC)."]}}